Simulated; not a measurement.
{"formula": "Ca5Ge2As", "space_group": "I4/mcm", "property": "magnetic ground state among collinear orders", "method": {"name": "r²SCAN", "program": "dft", "known_error": "On insulators without a U in our tests, it told rightly whether a magnet has a net moment or is an antiferromagnet in 124 of 135, missed measured ordered moments by 0.4 μB on average, and gave an order to 9 of 22 that really have none. Its competing phases and elements may have used any of our builds. Put on one zero, their energies agreed within 0.13 meV per atom in nine of ten, but about one magnetic run in fifty ended in another state."}, "notes": ["The moments are spins alone, and a site's is that within a sphere whose radius is about 0.4 of its atom's shortest bond.", "A label such as Ca2 counts that element's sites, in the structure's order."], "caution": "Some of these results are doubtful; see the notes after them.", "structure": {"cell": {"a": 7.681, "c": 14.415}, "sites": [["Ca", "4c", 0, 0, 0], ["Ca", "16l", 0.1712, 0.6712, 0.1436], ["Ge", "8h", 0.3802, 0.8802, 0], ["As", "4a", 0, 0, 0.25]], "relaxed_in": "r²SCAN", "starting_structure": "a calculated one from the Alexandria database"}, "values": {"magnetic_order": "antiferromagnetic", "kind_of_order_is_decided_in_this_method": true, "net_moment_μB_per_formula_unit": 0.0, "site_moments_μB": {"Ca2": [0.04, -0.04]}, "list_of_orders": [{"order": "the ground state's order (spins opposed in half of the Ca2–Ca2 pairs at 3.51 Å and all at 4.14 Å)", "energy_meV_per_magnetic_atom": -11.6}, {"order": "spins opposed in none of the Ca2–Ca2 pairs at 3.51 Å and all at 4.14 Å", "energy_meV_per_magnetic_atom": -6.5}, {"order": "spins opposed in half of the Ca2–Ca2 pairs at 3.51 Å and half at 4.14 Å", "energy_meV_per_magnetic_atom": -6.4}, {"order": "spins opposed in all of the Ca2–Ca2 pairs at 3.51 Å and all at 4.14 Å", "energy_meV_per_magnetic_atom": -4.5}, {"order": "parallel spins", "energy_meV_per_magnetic_atom": 0}]}, "ground_state": {"method": "r²SCAN", "program": "dft", "energy_above_hull_meV_per_atom": 17}, "notes_on_the_results": {"notes": ["By their coarse meshes of k-points, the list's energies can be several meV off.", "Spins are opposed in half of the Ca2–Ca2 pairs at 3.51 Å and in none at 3.72 Å. Each spin is spread over several atoms or lies between them. The spin density's absolute value adds up to 0.84 μB per formula unit, and the moments within atomic spheres, without their signs, to 0.16. The state that counts as parallel spins has a net moment of 0.97 μB per formula unit.", "This is the lowest state found from 14 collinear starts. The list's distances and energies, per magnetic atom, are from rougher runs with fewer k-points, on the structure relaxed from parallel spins. With the full k-points, and relaxed only where that promised a gain, this state lies 11.8 meV per magnetic atom below parallel spins. Relaxing this order promised next to no gain, so its structure is the one to which the parallel start relaxed. Most of the moment lies outside the spheres of the atoms that count as magnetic, so these energies aren't couplings between those atoms' spins. The list leaves out the starts that lost their opposed spins, or that were compared only on other k-points. In the list, the state at 0 is a metal. The atoms that count as magnetic here are 4/5 of the Ca."]}}